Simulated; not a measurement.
{"material": "amorphous SiO₂/largely crystalline HfO₂ with an oxide layer of 75% Al and 25% Ce", "family": "dipole layers between amorphous silica and largely crystalline hafnia", "design": {"dopant": "Al", "codopant": "Ce", "share": 25}, "added_cations_1e14_per_cm2": {"Al": 5.44, "Ce": 1.81}, "method": "Learned potentials made this structure. NEP89 quenched the two films, and PET-MAD relaxed them, and then, with every mass set to 25 u, melted the middle of the stack at 5000 K, held it at 3200 K for 4.5 ps, cooled it to 1400 K in 9 ps and then to 100 K, and relaxed it. r²SCAN at 500 eV (PAW, Γ point, dipole correction) then relaxed it for up to 12 steps, towards 0.12 eV/Å. Atoms tagged 0 stayed where the potentials put them, and those tagged 2 moved as one body. The undoped stacks' and crystalline oxides' values were calculated beforehand in the DFT code, with the same PAW files. A threshold shift is the vacuum step of a blank, which is the same stack with a layer of HfO₂, less this stack's.", "check_against_measurements": "This method missed its check: for six elements, differences between mean shifts were 0.32 V off, where 0.25 was allowed and predicting no change gives 0.44. That supports a large change's direction, and not its size. The other quantities are unchecked. Measured with Al alone, in other stacks: +40 mV for each 10¹⁴/cm² (Suarez-Segovia et al., IEEE Electron Device Letters), and +0.12 V for 0.56 nm of its oxide (Zheng et al., IEEE Transactions on Electron Devices, 2022). No measured shift was compared for Ce.", "limits": "There is no silicon channel, gate metal or fixed charge, and the layer was put at the interface by hand. The potentials have no explicit long-range electrostatics. PET-MAD's energies favour large dipoles more than r²SCAN's do, so it probably exaggerates differences between layers. The slab's free faces can set its gap. The melt's height is fixed by an assumed volume for each oxide, which the added thickness mostly repeats.", "note": "This is one small glass. Its step scatters from glass to glass by 0.6 to 1.2 V, depending on the layer, so only the mean of many is a prediction. A state's shares are as the DFT code divides it among the atoms, and another division would give other shares.", "zero_of_the_shifts": "The blank only adds HfO₂ to HfO₂, which should shift nothing, yet its vacuum step lies 0.26 ± 0.05 V from that of the stack with no layer, for an unknown cause. So the zero of these shifts is unsure by about that much, and those from the blank were mostly more negative than the measured ones. This layer's mean shift is negative from the blank and positive from the stack with no layer, so the calculation doesn't show which way it moves a threshold.", "threshold_shift_of_all_cells_V": {"mean": -0.021, "standard_error": 0.073, "cells": 122, "mean_from_the_stack_with_no_layer": 0.248}, "r2SCAN": {"vacuum_step_hafnia_less_silica_eV": 0.19, "slab_gap_eV": 1.238, "highest_filled_state_shares": {"O": 0.94, "Si": 0.0, "Hf": 0.05, "Al": 0.0, "Ce": 0.0}, "lowest_empty_state_shares": {"O": 0.03, "Si": 0.0, "Hf": 0.0, "Al": 0.0, "Ce": 0.97}, "threshold_shift_V": -1.691, "largest_force_left_eV_per_angstrom": 0.073, "dopants": {"Al": {"effective_coordination_number": 4.15, "oxygen_bond_angstrom": 1.782, "share_of_its_oxygens_on_Si": 0.57, "share_of_its_oxygens_on_Hf": 0.33}, "Ce": {"effective_coordination_number": 3.65, "oxygen_bond_angstrom": 2.158, "share_of_its_oxygens_on_Si": 0.25, "share_of_its_oxygens_on_Hf": 0.5}}, "Si_O_Si_bridges": 41, "oxygens_on_one_Si": 13, "O_O_bonds": 0}, "structure_from_the_learned_potentials": {"cell_angstrom": [10.5, 10.5, 29.0], "elements": "O Si O O O O Si O O O Si O O O Si O O Si O Si O Si O O O Si O Si Si O Si Si O O O O Si O O O O O Si O O O O O Si Si Si Si O O O O O O O O Si O O Si Si Si O O Si O Si O O Hf O Hf Hf Hf Hf O Hf O Hf Hf O O Hf O Hf O Hf O Hf O O Hf O O O Hf O Hf O O O O O O O O O O Hf O O O O O O O O O O O Hf Hf Hf O Hf O O Hf O O O O Hf O Hf O Hf O O O O Al O O Al O O Ce Al O O Al O O O O O O Ce Al Al", "tags": "010100001001101001000101011101000010001111011110110101011011111010010011112211221221121212112222111112212221122121222111122212211112121112222121111111111111111111111", "positions_angstrom": [[2.121, 7.28, 5.3], [6.223, 8.665, 10.047], [10.264, 1.556, 8.035], [4.068, 5.721, 16.072], [2.691, 8.242, 7.79], [8.355, 8.876, 6.855], [4.831, 10.38, 6.184], [0.05, 10.174, 6.074], [3.299, 10.219, 12.295], [6.27, 8.581, 8.423], [0.687, 0.964, 6.812], [3.586, 1.106, 10.076], [1.543, 2.65, 9.9], [10.127, 7.461, 5.671], [0.357, 7.594, 11.253], [0.096, 8.623, 8.087], [5.405, 4.219, 6.45], [5.501, 4.458, 9.887], [1.073, 3.748, 7.64], [0.381, 2.865, 8.794], [3.674, 9.359, 5.606], [8.248, 3.316, 10.327], [3.021, 3.514, 5.777], [6.284, 7.552, 11.196], [0.8, 4.905, 5.316], [3.788, 5.024, 14.638], [5.806, 5.003, 11.31], [3.198, 2.046, 15.605], [0.868, 6.426, 5.884], [6.859, 3.602, 9.51], [1.425, 3.586, 6.065], [3.498, 0.993, 8.407], [4.831, 1.484, 5.71], [4.603, 10.494, 7.776], [7.392, 9.764, 10.356], [6.742, 6.724, 6.693], [9.913, 8.779, 6.625], [4.023, 2.496, 8.009], [5.811, 0.754, 11.766], [4.044, 3.728, 10.148], [10.318, 9.119, 11.294], [7.664, 6.032, 13.195], [6.857, 8.356, 6.937], [2.39, 5.414, 13.943], [9.56, 6.606, 11.266], [9.576, 3.562, 9.428], [8.548, 4.181, 11.662], [1.055, 6.288, 7.503], [1.041, 6.303, 13.819], [9.008, 5.555, 12.391], [1.317, 7.613, 8.393], [10.03, 10.037, 12.604], [0.813, 2.128, 5.662], [2.826, 2.456, 12.198], [2.126, 0.716, 7.554], [0.91, 7.167, 15.175], [2.831, 0.858, 14.557], [6.137, 9.443, 5.941], [8.117, 1.766, 10.745], [1.315, 7.336, 9.969], [4.431, 0.032, 11.252], [9.39, 0.932, 15.395], [8.832, 4.074, 15.353], [5.452, 5.758, 7.064], [7.411, 0.486, 11.392], [3.242, 7.932, 6.272], [4.287, 6.706, 6.457], [4.746, 9.339, 10.265], [4.372, 2.923, 6.466], [5.309, 5.519, 8.67], [2.964, 2.694, 10.655], [8.42, 0.1, 12.638], [4.046, 2.15, 19.404], [7.66, 5.986, 18.317], [2.569, 3.485, 21.679], [4.32, 4.899, 22.164], [4.296, 5.845, 18.072], [9.595, 3.434, 19.464], [4.319, 10.146, 22.178], [6.074, 6.011, 21.884], [6.355, 8.376, 16.29], [9.568, 3.481, 21.683], [0.819, 4.896, 22.164], [2.418, 8.861, 19.618], [2.443, 4.708, 18.078], [2.569, 0.759, 21.882], [9.659, 8.675, 19.54], [4.318, 8.772, 23.65], [0.753, 0.78, 17.473], [7.815, 3.524, 23.637], [4.54, 0.383, 18.377], [6.068, 4.543, 17.873], [9.57, 2.23, 23.266], [2.568, 8.733, 21.694], [4.316, 3.527, 23.635], [0.82, 10.144, 22.178], [9.638, 10.169, 18.071], [8.028, 9.981, 20.074], [0.833, 2.221, 19.165], [0.901, 6.11, 18.492], [8.478, 8.7, 15.924], [7.821, 4.897, 22.168], [0.819, 6.331, 23.695], [4.482, 1.369, 16.38], [4.32, 1.088, 23.695], [6.066, 3.486, 21.68], [6.067, 8.734, 21.695], [0.786, 4.662, 20.068], [7.683, 4.697, 19.953], [0.82, 1.087, 23.696], [0.822, 3.525, 23.635], [0.574, 0.732, 12.626], [2.57, 7.478, 23.274], [4.369, 4.74, 19.923], [7.825, 6.33, 23.698], [9.569, 0.754, 21.887], [6.071, 0.759, 21.884], [0.822, 7.4, 19.976], [6.564, 10.203, 17.394], [4.379, 9.254, 16.955], [0.802, 9.941, 20.096], [9.571, 6.009, 21.88], [9.568, 8.73, 21.693], [4.319, 6.332, 23.694], [6.049, 3.315, 19.567], [7.818, 10.144, 22.18], [6.07, 2.235, 23.265], [8.195, 7.386, 19.455], [2.466, 3.343, 19.562], [7.97, 2.263, 19.917], [4.247, 9.763, 19.99], [2.57, 2.235, 23.264], [2.806, 7.278, 18.335], [2.568, 6.011, 21.879], [5.096, 5.458, 13.74], [1.068, 9.637, 16.177], [7.97, 0.734, 18.611], [7.82, 1.085, 23.7], [9.571, 7.477, 23.274], [0.82, 8.772, 23.65], [6.071, 7.48, 23.276], [4.954, 8.095, 14.823], [7.815, 8.771, 23.651], [5.805, 7.209, 17.99], [2.477, 0.005, 18.239], [6.083, 6.263, 12.386], [9.274, 2.248, 17.668], [7.374, 6.419, 16.241], [8.476, 10.064, 14.753], [10.26, 5.386, 13.42], [7.023, 2.387, 15.74], [3.1, 8.869, 15.415], [10.271, 8.354, 15.992], [10.345, 7.614, 17.632], [3.793, 3.403, 14.905], [6.164, 0.916, 16.009], [1.289, 7.312, 12.553], [1.91, 2.204, 16.546], [6.161, 1.736, 18.351], [9.879, 9.172, 13.954], [9.572, 5.038, 18.168], [6.692, 10.21, 14.866], [6.911, 4.667, 15.245], [2.24, 0.979, 12.936], [8.806, 2.439, 15.953]]}, "structure_after_r2SCAN": {"cell_angstrom": [10.5, 10.5, 29.0], "elements": "O Si O O O O Si O O O Si O O O Si O O Si O Si O Si O O O Si O Si Si O Si Si O O O O Si O O O O O Si O O O O O Si Si Si Si O O O O O O O O Si O O Si Si Si O O Si O Si O O Hf O Hf Hf Hf Hf O Hf O Hf Hf O O Hf O Hf O Hf O Hf O O Hf O O O Hf O Hf O O O O O O O O O O Hf O O O O O O O O O O O Hf Hf Hf O Hf O O Hf O O O O Hf O Hf O Hf O O O O Al O O Al O O Ce Al O O Al O O O O O O Ce Al Al", "tags": "010100001001101001000101011101000010001111011110110101011011111010010011112211221221121212112222111112212221122121222111122212211112121112222121111111111111111111111", "positions_angstrom": [[2.121, 7.28, 5.3], [6.246, 8.768, 10.039], [10.264, 1.556, 8.035], [4.364, 5.868, 16.157], [2.691, 8.242, 7.79], [8.355, 8.876, 6.855], [4.831, 10.38, 6.184], [0.05, 10.174, 6.074], [3.331, 10.398, 12.368], [6.27, 8.581, 8.423], [0.687, 0.964, 6.812], [3.582, 1.136, 10.07], [1.574, 2.66, 9.861], [10.127, 7.461, 5.671], [0.347, 7.766, 11.289], [0.096, 8.623, 8.087], [5.405, 4.219, 6.45], [5.53, 4.525, 9.936], [1.073, 3.748, 7.64], [0.381, 2.865, 8.794], [3.674, 9.359, 5.606], [8.331, 3.448, 10.414], [3.021, 3.514, 5.777], [6.376, 7.642, 11.153], [0.8, 4.905, 5.316], [3.822, 5.424, 14.691], [5.736, 5.105, 11.365], [3.12, 2.508, 15.591], [0.868, 6.426, 5.884], [6.945, 3.76, 9.606], [1.425, 3.586, 6.065], [3.498, 0.993, 8.407], [4.831, 1.484, 5.71], [4.603, 10.494, 7.776], [7.381, 9.915, 10.306], [6.742, 6.724, 6.693], [9.913, 8.779, 6.625], [4.023, 2.496, 8.009], [5.813, 0.9, 11.716], [4.102, 3.731, 10.119], [10.235, 9.267, 11.35], [7.693, 6.204, 13.187], [6.857, 8.356, 6.937], [2.408, 6.013, 14.246], [9.605, 6.716, 11.291], [9.624, 3.62, 9.448], [8.68, 4.306, 11.746], [1.055, 6.288, 7.503], [0.99, 6.738, 13.991], [9.078, 5.715, 12.475], [1.317, 7.613, 8.393], [10.031, 10.231, 12.651], [0.813, 2.128, 5.662], [2.835, 2.592, 12.173], [2.126, 0.716, 7.554], [0.737, 7.642, 15.306], [2.81, 1.216, 14.64], [6.137, 9.443, 5.941], [8.169, 1.891, 10.786], [1.305, 7.46, 9.997], [4.436, 0.128, 11.286], [9.179, 1.578, 15.146], [8.801, 4.703, 15.474], [5.452, 5.758, 7.064], [7.405, 0.62, 11.369], [3.242, 7.932, 6.272], [4.287, 6.706, 6.457], [4.762, 9.408, 10.324], [4.372, 2.923, 6.466], [5.309, 5.519, 8.67], [2.984, 2.742, 10.629], [8.376, 0.226, 12.645], [3.96, 2.891, 19.38], [7.773, 6.753, 18.4], [2.618, 4.296, 21.739], [4.368, 5.711, 22.225], [4.368, 6.474, 18.089], [9.662, 4.166, 19.531], [4.368, 10.958, 22.238], [6.122, 6.823, 21.944], [6.289, 9.046, 16.406], [9.616, 4.293, 21.743], [0.868, 5.708, 22.225], [2.472, 9.577, 19.667], [2.458, 5.471, 18.11], [2.617, 1.571, 21.942], [9.644, 9.408, 19.613], [4.366, 9.584, 23.71], [0.786, 1.431, 17.748], [7.864, 4.335, 23.698], [4.606, 1.138, 18.456], [6.203, 5.256, 17.985], [9.618, 3.042, 23.327], [2.617, 9.545, 21.755], [4.364, 4.339, 23.696], [0.869, 10.956, 22.238], [9.619, 10.828, 18.111], [8.072, 10.766, 20.131], [0.893, 2.976, 19.252], [0.892, 6.84, 18.477], [8.358, 9.39, 15.972], [7.87, 5.708, 22.228], [0.867, 7.143, 23.756], [4.457, 2.02, 16.42], [4.368, 1.9, 23.755], [6.115, 4.298, 21.741], [6.115, 9.546, 21.755], [0.813, 5.465, 20.11], [7.762, 5.469, 20.039], [0.868, 1.898, 23.757], [0.87, 4.337, 23.696], [0.613, 0.889, 12.588], [2.618, 8.29, 23.334], [4.398, 5.501, 19.952], [7.873, 7.142, 23.758], [9.618, 1.565, 21.947], [6.12, 1.571, 21.944], [0.897, 8.174, 19.938], [6.632, 11.005, 17.375], [4.535, 9.96, 17.172], [0.875, 10.736, 20.058], [9.619, 6.821, 21.94], [9.616, 9.542, 21.753], [4.368, 7.144, 23.754], [6.154, 4.088, 19.67], [7.866, 10.956, 22.24], [6.118, 3.046, 23.325], [8.18, 8.129, 19.623], [2.512, 4.154, 19.645], [8.053, 3.034, 19.942], [4.259, 10.55, 20.073], [2.619, 3.047, 23.324], [2.81, 8.044, 18.142], [2.616, 6.823, 21.94], [5.081, 5.902, 13.753], [0.95, 10.207, 16.329], [7.994, 1.477, 18.631], [7.868, 1.897, 23.76], [9.619, 8.289, 23.334], [0.868, 9.584, 23.71], [6.12, 8.292, 23.336], [4.731, 8.528, 15.197], [7.863, 9.583, 23.712], [5.82, 7.87, 18.106], [2.562, 0.57, 18.179], [6.124, 6.399, 12.362], [9.362, 2.86, 17.652], [7.364, 7.108, 16.321], [8.342, 10.632, 14.683], [10.318, 5.686, 13.535], [6.983, 3.032, 15.881], [2.962, 9.418, 15.946], [10.129, 8.964, 16.004], [10.127, 8.226, 17.682], [3.636, 3.801, 14.737], [6.119, 1.542, 15.946], [1.239, 7.622, 12.631], [1.83, 2.703, 16.526], [6.166, 2.44, 18.593], [9.868, 9.572, 14.103], [9.605, 5.698, 18.203], [6.539, 10.789, 14.817], [6.877, 5.296, 15.444], [2.264, 1.159, 12.996], [8.796, 3.025, 15.946]]}, "run_times": ["melt and quench of 2 cells with the learned potential PET-MAD, 64 runs (165 atoms): 2,062 to 5,563 s each on 4 vCPUs (AMD EPYC, Intel Xeon).", "r²SCAN relaxation, 128 runs (165 atoms): 349 to 7,947 s each on 16 vCPUs (AMD EPYC, Intel Xeon).", "HSE06 single point, 4 runs (165 atoms): 695 to 924 s each on 16 vCPUs (AMD EPYC)."]}